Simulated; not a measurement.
{"formula": "K3Pd3As2", "space_group": "R-3m", "property": "relaxed structure and formation energy", "method": {"name": "r²SCAN+rVV10", "program": "dft"}, "notes": ["A learned potential took the relaxation's first steps, and DFT finished it. No distortion of lower symmetry was looked for, except any that an order of spins or orbitals brings, so the crystal may be unstable against one.", "The hull is built from a list of measured and predicted phases of these elements, in the same method. Most of those were relaxed by a learned potential and then loosely by DFT, which in a few left the potential's cell as it was.", "In our tests the cohesive energies of 22 transition metals missed by 0.4 eV per atom on average, and a compound carries its elements' errors in proportion.", "The states at the Fermi level are averaged over about 0.1 eV.", "A label such as K1 counts that element's sites, in the structure's order.", "The formation energy is relative to bcc K, fcc Pd (ferromagnetic in r²SCAN+rVV10, unlike the real metal; the moments lower that metal by about 10 meV per Pd atom) and grey As.", "Our list of phases has no other structure of this formula, so none was compared."], "structure": {"cell": {"a": 5.702, "c": 20.55}, "sites": [["K", "3a", 0, 0, 0], ["K", "6c", 0, 0, 0.4153], ["Pd", "9d", 0.5, 0, 0.5], ["As", "6c", 0, 0, 0.2546]], "relaxed_in": "r²SCAN+rVV10", "before_relaxation": {"source": "a calculated one from the Alexandria database", "space_group": "R-3m", "cell": {"a": 5.834, "c": 20.798}, "sites": [["K", "3a", 0, 0, 0], ["K", "6c", 0, 0, 0.415], ["Pd", "9d", 0.5, 0, 0.5], ["As", "6c", 0, 0, 0.2534]]}}, "values": {"formation_energy_eV_per_atom": -0.466, "energy_above_hull_meV_per_atom": 0, "cohesive_energy_eV_per_atom": 3.24, "band_gap_eV": 0.0, "states_at_fermi_level_per_eV_per_atom": 0.39, "unenhanced_sommerfeld_coefficient_mJ_per_K2_per_mol_of_atoms": 0.92, "density_g_per_cm3": 5.05, "volume_Å3_per_atom": 24.11, "magnetic_order": "none", "dimensions_of_bonding": 3, "is_polar": false, "nearest_neighbours_Å": {"Pd–As": 2.45, "K–As": 3.29}, "neighbours": {"K1": "6 As at 3.67 Å [KAs₆ octahedron, angles 78 to 102°]", "K2": "4 As (3 at 3.29 and 1 at 3.30 Å) [KAs₄, with angles of 89 and 120°]", "Pd": "2 As at 2.45 Å (180° apart) and 4 Pd at 2.85 Å", "As": "3 Pd at 2.45 Å and 7 K (3 at 3.29, 1 at 3.30 and 3 at 3.67 Å)"}, "shortest_distances_of_other_pairs_Å": {"K–Pd": 3.34, "K–K": 3.48}, "lowest_mixture_of_other_formulas": [{"formula": "K2PdAs", "space_group": "P2_1/m", "share_of_atoms": 0.75, "formation_energy_eV_per_atom": -0.479, "structure_is_from": "OQMD"}, {"formula": "Pd3As", "space_group": "I-4", "share_of_atoms": 0.25, "formation_energy_eV_per_atom": -0.377, "structure_is_from": "the Materials Project"}], "energy_above_that_mixture_meV_per_atom": -12}, "notes_on_the_results": {"notes": ["The relaxed crystal is itself among the listed phases, one from OQMD.", "No lower state came from starting with parallel spins."], "on_the_method": {"known_error": "On compounds with a large volume per atom in our tests, it missed measured formation enthalpies by 0.06 eV per atom and volumes by 1.7% on average. Its competing phases and elements may have used any of our builds. Put on one zero, their energies agreed within 0.13 meV per atom in nine of ten, but about one magnetic run in fifty ended in another state."}}, "run_times": {"relaxation_and_ground_state": ["The learned potential PET-MAD, first guess at the structure, which DFT may not use (8 atoms): 11 s on 4 vCPUs (AMD EPYC).", "r²SCAN+rVV10 single point, 4 runs (8 atoms): from 6 s (4×4×4 k-mesh, spin-polarised) to 9 s (196 k-points, spin-polarised, light settings) on 4 vCPUs (AMD EPYC), summing to 30 s.", "r²SCAN+rVV10 single point (8 atoms, 675 k-points): 4 s on 16 vCPUs (AMD EPYC).", "r²SCAN+rVV10 relaxation (8 atoms, 196 k-points, 5 steps): 9 s on 16 vCPUs (Intel Xeon).", "r²SCAN+rVV10 single point with band energies (8 atoms, 245 k-points, bands at 154 k-points): 14 s on 16 vCPUs (Intel Xeon).", "Together these used 9.9 vCPU-minutes."]}}